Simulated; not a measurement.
{"formula": "Tl2AmP2S7", "space_group": "C2/m", "property": "orbital make-up of the electronic states", "method": {"name": "r²SCAN+rVV10, with Löwdin's projections of the states", "program": "our DFT code", "known_error": "In our tests on 61 crystals, our DFT code and VASP agreed within 0.05 eV on a centre and 1 point on a share nine times in ten, but another choice of orbitals often changes a share by 10 to 60% of itself, and typically moves a centre by 0.1 eV, or by 0.3 for an early metal's d and 0.7 for a metal's p."}, "notes": ["Our DFT code projects the states on free atoms' orbitals, made orthogonal by Löwdin's method, and our own script averages over energy, so counts and shares are approximate.", "A shell's centre is the mean energy of the middle 80% of its filled states, over all its element's atoms, and its marks are the means around their 10% and 90% points. Its count includes its share of the bonds, so a formally empty shell has one too.", "Energies are from the valence-band top, and states are counted down to −12 eV, or −17 for Tl 6s, Tl 6p, Am 6d, P 3p and S 3p. A shell may have gaps between its marks, so its centre is a mean and needn't be a level. Weight in a distant band can pull a mark far out, and the centre too.", "In reality the 5f states of Am are much changed by spin–orbit coupling and by correlation, which are left out, so their figures are only a rough guide.", "The shares of the highest filled and the lowest empty state are means over any states that are degenerate with them. Those within 0.3 eV can differ, since a flatter band nearby can outweigh that state.", "The rest of the states lies in shells that aren't named, such as most elements' outer s, or in no orbital, as between the atoms. Most metals' empty p shells aren't projected on, so their neighbours' counts and shares take in part of that weight.", "The d shell of Am is wide enough to take in part of the neighbours' states, so its weight in the filled states can be too high.", "These states are calculated without spin–orbit coupling, which would split Tl 6p.", "The remaining notes are on the crystal's structure and ground state.", "Nearly all the compounds of Am from which the hull is built are copies of like elements' compounds, so a missing competing phase is likelier than usual.", "A partly filled 5f shell has several states in r²SCAN, and a calculation can end in one that is up to 0.1 eV per atom above the lowest, with another gap and another ranking of the magnetic orders. In our tests against measurement, r²SCAN bound trivalent americium too weakly, by about 0.8 eV for each Am atom, and tetravalent by 0.4. So it can make americium divalent where it really isn't.", "The ground state's moments on americium are the spins alone, without the orbital moments that spin–orbit coupling brings. In trivalent americium, the usual kind, the orbital moment cancels the spin, so americium may really have no moment.", "r²SCAN puts the filled 5f levels of americium too high and the empty ones too low, so the real gap may be much wider than r²SCAN's.", "The ground state's band edges weren't searched for again with spin–orbit coupling, so its gap with that may be too wide. The ground state's two gaps alone don't show whether spin–orbit coupling has inverted the bands.", "With spin–orbit coupling a gap in r²SCAN+rVV10 is usually too narrow, unless the bands are inverted, so it needn't be nearer the real one than the gap without.", "r²SCAN+rVV10 can choose the wrong magnetic order, or give one to a crystal that really has none."], "values": {"filled_shells": {"Tl 6s": {"electrons_per_atom": 1.9, "centre_eV": -3.96, "lower_mark_eV": -5.7, "upper_mark_eV": -1.2}, "Tl 6p": {"electrons_per_atom": 0.8, "centre_eV": null, "lower_mark_eV": null, "upper_mark_eV": -1.1}, "Am 6d": {"electrons_per_atom": 1.9, "centre_eV": null, "lower_mark_eV": null, "upper_mark_eV": -1.0}, "Am 5f": {"electrons_per_atom": 6.3, "centre_eV": -0.69, "lower_mark_eV": -1.7, "upper_mark_eV": -0.1}, "P 3p": {"electrons_per_atom": 2.9, "centre_eV": null, "lower_mark_eV": null, "upper_mark_eV": -3.6}, "S 3p": {"electrons_per_atom": 4.5, "centre_eV": -2.43, "lower_mark_eV": -5.9, "upper_mark_eV": -0.7}}, "shares_within_0.3_eV_of_the_valence_band_top_percent": {"Am 5f": 61, "S 3p": 35, "Am 6d": 1, "Tl 6p": 1, "P 3p": 1, "the rest": 1}, "shares_within_0.3_eV_of_the_conduction_band_bottom_percent": {"Am 5f": 74, "S 3p": 22, "Am 6d": 1, "Tl 6p": 1, "the rest": 1}, "shares_of_the_highest_filled_state_percent": {"S 3p": 48, "Am 5f": 46, "Am 6d": 2, "Tl 6p": 1, "P 3p": 1, "Tl 6s": 1, "the rest": 2}, "shares_of_the_lowest_empty_state_percent": {"Am 5f": 80, "S 3p": 16, "Tl 6p": 1, "Am 6d": 1, "the rest": 2}}, "structure": {"cell": {"a": 20.15, "b": 6.59, "c": 9.437, "beta": 108.74}, "sites": [["Tl", "4i", 0.0138, 0, 0.2549], ["Tl", "4i", 0.314, 0, 0.6863], ["Am", "4i", 0.3499, 0, 0.1631], ["P", "4i", 0.1651, 0, 0.0612], ["P", "4i", 0.4504, 0, 0.5253], ["S", "4i", 0.2176, 0, 0.9078], ["S", "4i", 0.2321, 0, 0.2736], ["S", "4i", 0.4808, 0, 0.749], ["S", "8j", 0.1027, 0.2502, 0.5756], ["S", "8j", 0.1005, 0.2468, 0.0265]], "relaxed_in": "r²SCAN+rVV10", "starting_structure": "a guess, made by putting other elements into another crystal's structure, with its cell estimated from like compounds, by learned potentials and a fit to DFT's volumes"}, "ground_state": {"method": "r²SCAN+rVV10", "program": "our DFT code", "energy_above_hull_meV_per_atom": 0, "magnetic_order": "antiferromagnetic"}, "notes_on_the_results": {"notes": ["Part of Tl 6p lies far down, among the s bands, which pull its lower mark down to −13.7 eV, and can pull its centre too, which comes out at −4.05 eV, so neither is given as a value.", "Part of Am 6d lies far down, among the s bands, which pull its lower mark down to −13.5 eV, and can pull its centre too, which comes out at −4.74 eV, so neither is given as a value.", "Part of P 3p lies far down, among the s bands, which pull its lower mark down to −13.0 eV, and can pull its centre too, which comes out at −7.53 eV, so neither is given as a value."]}, "run_times": {"this_property": ["Our DFT code, r²SCAN+rVV10 single point with density of states (48 atoms, 3×3×3 k-mesh, 6×6×6 k-mesh for the density of states, spin-polarised): 20 min on 16 vCPUs (Intel Xeon)."]}}